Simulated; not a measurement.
{"material": "amorphous Hf₆₄Lu₃₆ oxynitride with 50% N", "nominal_atomic_percent": {"Hf": 26.06, "Lu": 14.66, "N": 29.64, "O": 29.64}, "how_its_cells_were_made": "The learned potential PET-MAD-S 1.6 cooled 6 melts of about 100 atoms (starting temperature 4400 to 4500 K) at 98 to 290 K/ps, with its pressure corrected to DFT's, to 45% of their starting temperature, and then to 300 K in a few ps. VASP, in r²SCAN+rVV10 without spin, then relaxed each glass's atoms and volume at 0 K. Springs kept the hot anions from pairing. So fast a quench leaves more disorder than a real glass has, and the composition may really crystallise or unmix.", "cell": "Number 6 of 6. One cell's values scatter about the glass's.", "atoms_in_the_cell": {"Hf": 27, "Lu": 14, "N": 30, "O": 30}, "structure": {"method": "A learned potential's quench, last relaxed in r²SCAN+rVV10 by our DFT code.", "cubic_cell_side_angstrom": 11.049, "positions_angstrom": {"Hf": [[5.3, 7.52, 7.82], [2.41, 1.33, 9.3], [11.02, 0.46, 7.24], [7.69, 7.56, 9.96], [8.05, 2.66, 6.34], [7.88, 0.62, 8.79], [3.33, 0.19, 1.34], [2.71, 5.67, 6.96], [2.31, 2.43, 6.31], [1.58, 2.76, 1.03], [6.69, 0.18, 1.1], [2.16, 9.12, 7.3], [3.78, 3.62, 4.1], [7.46, 6.07, 1.78], [10.93, 8.35, 4.96], [5.2, 3.37, 7.74], [5.57, 0.55, 4.05], [1.83, 6.19, 10.09], [9.78, 1.24, 0.29], [10.96, 7.2, 7.71], [3.27, 7.72, 4.67], [2.27, 0.16, 4.2], [5.0, 5.85, 10.31], [4.07, 9.48, 10.03], [7.02, 8.68, 3.95], [10.4, 5.15, 0.82], [9.48, 10.58, 2.86]], "Lu": [[5.78, 5.81, 4.99], [0.03, 2.51, 3.91], [7.79, 2.88, 3.14], [4.93, 3.16, 0.94], [2.11, 5.74, 2.25], [5.14, 0.01, 7.42], [8.39, 9.07, 6.93], [9.64, 5.53, 4.19], [4.62, 8.21, 1.67], [0.4, 9.93, 10.08], [8.17, 5.8, 7.31], [0.83, 8.63, 1.77], [7.66, 4.08, 10.13], [10.98, 3.66, 9.03]], "N": [[10.12, 10.17, 1.0], [8.66, 6.22, 0.12], [1.18, 4.38, 10.79], [0.87, 1.04, 5.45], [5.07, 10.17, 0.67], [3.81, 4.05, 6.26], [1.63, 10.74, 8.42], [0.6, 6.82, 0.62], [9.25, 3.47, 4.86], [1.83, 1.23, 2.51], [6.54, 1.83, 7.72], [7.0, 9.92, 8.4], [1.06, 2.26, 7.92], [3.67, 6.01, 8.73], [4.27, 6.85, 6.24], [6.22, 4.89, 0.79], [9.08, 7.6, 8.48], [4.09, 9.14, 7.94], [7.71, 1.37, 10.73], [2.36, 9.7, 0.32], [6.79, 6.0, 8.98], [3.82, 1.48, 4.88], [1.52, 7.34, 6.08], [5.44, 7.86, 10.24], [10.81, 9.38, 6.82], [7.36, 10.41, 2.87], [0.73, 1.43, 10.72], [0.87, 5.48, 8.23], [5.73, 1.59, 2.17], [9.51, 1.51, 2.42]], "O": [[6.99, 1.79, 4.82], [8.88, 4.69, 2.33], [3.94, 10.39, 3.1], [1.27, 8.09, 9.02], [8.96, 9.04, 4.61], [3.76, 1.9, 7.73], [5.15, 7.79, 3.83], [6.77, 7.95, 1.87], [6.68, 4.37, 6.49], [9.03, 0.96, 6.95], [0.36, 9.82, 3.63], [1.68, 3.64, 4.78], [5.31, 3.69, 9.73], [0.43, 4.11, 2.33], [3.3, 1.95, 0.16], [9.88, 0.2, 9.28], [3.22, 3.8, 2.08], [2.62, 7.88, 2.72], [6.1, 10.06, 5.31], [3.45, 6.32, 0.56], [4.27, 0.29, 9.43], [3.38, 5.69, 4.01], [9.8, 6.71, 6.0], [8.88, 3.86, 8.14], [6.93, 7.45, 6.4], [7.66, 6.49, 3.92], [5.7, 4.09, 3.68], [9.63, 3.44, 10.87], [2.78, 9.6, 5.41], [0.02, 6.98, 3.41]]}}, "density": {"method": "The volume that VASP's r²SCAN+rVV10 gave after the learned potential's quench.", "known_error": "It was 4% from the measured density (root mean square) in 45 oxide glasses and dense films.", "g_per_cm3": 10.1}, "thermal_conductivity": {"method": "Calculated by the harmonic theory of Allen and Feldman, in r²SCAN+rVV10 without spin, by our plane-wave PAW DFT code. That relaxed the cell's atoms again at its volume, to 0.003 eV/Å, and found its force constants by perturbation theory, at 500 eV and Γ. They were interpolated to 4×4×4 wavevectors, with the long-ranged forces of the Born charges. A mode's diffusivity sums its couplings to the others by the heat flux, and we gave that sum's delta function a Gaussian's standard deviation of 1 meV, which is four spacings of the lower half of the modes. The modes have Bose–Einstein statistics, and the structure is frozen at every temperature. Anharmonicity, the long free paths of sound waves, any electrons' heat and a film's interfaces are left out.", "known_error": "It usually reads low, and it failed its check on films. For about 55 bulk oxide glasses at room temperature, it gave a median 0.8 of the measured value, and 0.65 to 1.1 for eight in ten. About a quarter of those were measured as diffusivities, which we multiplied by our own heat capacities. For 19 oxide and nitride films the median was 0.8 too, but that range was 0.5 to 1.6, and it predicted the changes between one laboratory's films no better than assuming none. In–Zn and In–Ga–Zn oxides read 0.45 to 0.75, and no oxide of Hf or Zr could be checked. Other temperatures are nearly unchecked, and the cold values can be much lower still, as Si₃N₄'s was at 100 K.", "at_300_k_w_per_m_k": 0.784, "along_x_y_and_z_at_300_k_w_per_m_k": [0.769, 0.736, 0.847], "by_temperature_w_per_m_k": {"100 K": 0.401, "150 K": 0.54, "200 K": 0.648, "250 K": 0.727, "300 K": 0.784, "400 K": 0.855, "500 K": 0.895, "600 K": 0.918}}, "dielectric_response": {"method": "Perturbation theory in r²SCAN+rVV10 by our DFT code, on a shifted 2×2×2 mesh, with the ions' part from the harmonic modes at Γ. One soft mode can dominate that part in a cell.", "known_error": "These weren't themselves checked against measurements. In 356 oxide cells both constants were a median 2% above those of a method in VASP, whose static constant erred by about 25% against measured oxides. That one was 1.6 to 1.8 times too high for five of nine films with much La or Zr, and only 0.4 to 0.6 of the four highest measured constants, those of Nb₂O₅, SrTa₂O₆, LaLuO₃ and a bismuth borate.", "electronic_dielectric_constant": 5.85, "static_dielectric_constant": 23.8, "mean_born_charges_e": {"Hf": 4.71, "Lu": 3.77, "N": -3.27, "O": -2.72}}, "notes_on_the_results": {"remarks": ["1 of the 6 melts showed Bragg peaks at first, and ended amorphous only when cooled again, faster."]}, "run_times": ["r²SCAN+rVV10 relaxation, perturbation theory with a field and Allen–Feldman sums in our DFT code (101 atoms): 1,170 s on 16 vCPUs (AMD EPYC)."]}